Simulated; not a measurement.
{"formula": "KCuO", "space_group": "I4/mmm", "property": "electric field gradients and quadrupole couplings", "method": {"name": "r²SCAN", "program": "dft", "known_error": "In our tests on 74 crystals, 83 quadrupole couplings of various elements lay typically 10% from the measured ones, and within 25% four times in five, though small ones can be far off."}, "notes": ["The gradients are for atoms at rest. Vzz is the tensor's principal value of largest size. A coupling is the size of eQVzz/h, for the isotope's tabulated quadrupole moment Q (Stone, IAEA, INDC(NDS)-0833, 2021).", "The remaining notes are on the crystal's structure and ground state.", "r²SCAN puts Cu's and Ag's filled d levels too high, so such a compound's gap is typically 0.8 to 1.5 eV too narrow, and can close."], "caution": "Some of these results are doubtful; see the notes after them.", "values": {"sites": {"K": {"Vzz_1e21_V_per_m2": 2.8, "asymmetry": 0.87, "isotope": "39K", "quadrupole_coupling_size_MHz": 4.09, "highest_NQR_line_MHz": 2.29}, "Cu": {"Vzz_1e21_V_per_m2": -9.12, "asymmetry": 0.09, "Vzz_axis": "at right angles to c (towards a neighbouring O)", "isotope": "63Cu", "quadrupole_coupling_size_MHz": 48.5, "highest_NQR_line_MHz": 24.3}, "O": {"Vzz_1e21_V_per_m2": -5.81, "asymmetry": 0.16, "isotope": "17O", "quadrupole_coupling_size_MHz": 3.59, "highest_NQR_line_MHz": 1.07}}}, "structure": {"cell": {"a": 9.247, "c": 5.486}, "sites": [["K", "8i", 0.3105, 0, 0], ["Cu", "8h", 0.3608, 0.3608, 0], ["O", "8j", 0.2218, 0.5, 0]], "relaxed_in": "r²SCAN", "starting_structure": "a calculated one from the Materials Project"}, "ground_state": {"method": "r²SCAN", "program": "dft", "energy_above_hull_meV_per_atom": 0, "magnetic_order": "none"}, "notes_on_the_results": {"notes": ["Among the atoms of Cu, Vzz lies along 2 different directions.", "By Löwdin's projections, Cu's d orbitals hold 9.63 electrons, and dxy + dx²−y² − (dxz + dyz)/2 − dz² is +0.34, with z along the axis of Vzz. These counts move charge from anions to cations, so they compare only between sites with like neighbours, and to about 0.03 electron. A positive imbalance makes Vzz more positive, but uneven p orbitals, which aren't counted, often outweigh it.", "Where the asymmetry is near 1, Vzz's sign and axis say little.", "The remaining notes are on the crystal's structure and ground state.", "The crystal's relaxation began in space group I-4m2 with 12 atoms in the primitive cell, and ended within 0.03 Å of the higher symmetry of space group I4/mmm."]}, "run_times": {"this_property": ["r²SCAN single point with electric field gradients (12 atoms, 160 k-points): 17 s on 4 vCPUs (AMD EPYC).", "r²SCAN single point (12 atoms, 160 k-points): 22 s on 4 vCPUs (AMD EPYC).", "Together these used 2.6 vCPU-minutes."]}}